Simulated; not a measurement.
{"formula": "Co2Ga", "space_group": "I4/mmm", "property": "magnetic ground state among collinear orders", "method": {"name": "r²SCAN", "program": "dft", "known_error": "On metals of V to Ni other than oxides and halides in our tests, it told rightly whether a magnet has a net moment or is an antiferromagnet in 82 of 96, made strong magnets' net moments 14% too large on average, and gave moments to 13 of 22 that have no magnetic order. Its competing phases and elements may have used any of our builds. Put on one zero, their energies agreed within 0.13 meV per atom in nine of ten, but about one magnetic run in fifty ended in another state."}, "notes": ["The moments are spins alone, and a site's is that within a sphere whose radius is about 0.4 of its atom's shortest bond.", "Moments that are too large can reverse the polarisation's sign, as they do in iron.", "r²SCAN puts the magnetic metals Cr, Fe and Co too low in energy beside many of their compounds, so one that has been made can seem unstable, most of all where that element is among its competing phases.", "In our tests r²SCAN made most magnetic metals' net moments too large, a few by over half. A weak moment can be several times too large, and even a large one may not be real."], "caution": "Some of these results are doubtful; see the notes after them.", "values": {"magnetic_order": "ferromagnetic", "kind_of_order_is_decided_in_this_method": true, "net_moment_μB_per_formula_unit": 3.24, "magnetisation_T": 1.07, "site_moments_μB": {"Co": 1.74, "Ga": -0.04}, "list_of_orders": [{"order": "parallel spins", "energy_meV_per_magnetic_atom": -1.5}, {"order": "spins opposed in none of the Co–Co pairs at 2.41 Å, none at 2.90 Å and all at 2.92 Å", "energy_meV_per_magnetic_atom": 35}, {"order": "spins opposed in 1/4 of the Co–Co pairs at 2.41 Å, half at 2.90 Å and none at 2.92 Å", "energy_meV_per_magnetic_atom": 82}, {"order": "spins opposed in half of the Co–Co pairs at 2.41 Å, half at 2.90 Å and none at 2.92 Å", "energy_meV_per_magnetic_atom": 143}, {"order": "spins opposed in all of the Co–Co pairs at 2.41 Å, none at 2.90 Å and none at 2.92 Å (1.3 μB on Co)", "energy_meV_per_magnetic_atom": 260}]}, "structure": {"cell": {"a": 2.902, "c": 8.36}, "sites": [["Co", "4e", 0, 0, 0.3259], ["Ga", "2a", 0, 0, 0]], "relaxed_in": "r²SCAN", "starting_structure": "a calculated one from the Alexandria database"}, "ground_state": {"method": "r²SCAN", "program": "dft", "energy_above_hull_meV_per_atom": 59}, "notes_on_the_results": {"notes": ["By their coarse meshes of k-points, the list's energies can be several meV off.", "The polarisation is averaged over about 0.1 eV, and is negative since it favours the minority spin.", "This is the lowest state found from 11 collinear starts. The list's distances and energies, per Co, are from rougher runs with fewer k-points, on the structure relaxed from parallel spins. With the two compared states relaxed and with the full k-points, none of them lies lower. One opposed order ends in a cell of another shape, which differs from this one by a strain of up to 14%, and lies 21 meV per Co above this state. That isn't a coupling of the spins. The list leaves out further states, from +150 up."]}}